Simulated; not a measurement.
{"formula": "Al(OH)3", "space_group": "P2_12_12_1", "property": "Seebeck coefficient against doping and temperature", "of": {"carriers": "holes"}, "method": {"name": "Boltzmann equation at a constant relaxation time, on r²SCAN's bands with spin–orbit coupling", "program": "The DFT code and BoltzTraP2 26.3.1", "known_error": "In our only tests with gaps over 1 eV in r²SCAN, on three oxides and TiCoSb, whose gaps reach 2.2 eV, it fell short of all 14 measured coefficients, typically by a third."}, "notes": ["BoltzTraP2 interpolated the bands from 135 k-points that symmetry leaves distinct, and misses further points near the edges by about 2 meV.", "Each mass is that of one parabolic band with as many holes and the same conductivity or Seebeck coefficient.", "The values without an axis are for grains of all orientations side by side.", "While one sign of carrier conducts, the coefficient depends on how the relaxation time changes with energy, and not on its length. The second set of values has scattering in proportion to the density of states, which in doped crystals missed measurements by more, nearly always falling short, and sometimes had the wrong sign.", "Doping only moves the Fermi level in the static crystal's bands, which is crude at 10²¹ per cm³. Phonon drag and polarons are left out, and whether the crystal can be so doped or so heated isn't calculated.", "The remaining notes are on the crystal's structure and ground state.", "The gap in r²SCAN is typically 20 to 30% too narrow, by our tests."], "caution": "Some of these results are doubtful; see the notes after them.", "structure": {"cell": {"a": 5.055, "b": 5.12, "c": 7.238}, "sites": [["Al", "4a", 0.2477, -0.0002, 0.4995], ["O", "4a", 0.07, 0.3163, 0.4373], ["O", "4a", 0.0826, 0.3194, 0.0569], ["O", "4a", 0.1352, 0.0357, 0.75], ["H", "4a", 0.0362, 0.1987, 0.7531], ["H", "4a", 0.0779, 0.3294, 0.3017], ["H", "4a", 0.2112, 0.4556, 0.0222]], "relaxed_in": "r²SCAN", "starting_structure": "a calculated one from the Materials Project"}, "values": {"net_doping_per_cm3": [1e+18, 1e+19, 1e+20, 1e+21], "seebeck_coefficient_microvolt_per_K": {"300 K": [824, 625, 428, 233], "600 K": [886, 688, 490, 292], "900 K": [921, 723, 524, 326]}, "seebeck_coefficient_with_scattering_by_density_of_states_microvolt_per_K": {"300 K": [734, 536, 341, 167], "600 K": [866, 668, 471, 279], "900 K": [926, 728, 530, 334]}, "seebeck_coefficient_by_axis_microvolt_per_K": {"a": {"300 K": [822, 623, 425, 227], "600 K": [866, 667, 469, 269], "900 K": [893, 695, 496, 298]}, "b": {"300 K": [851, 653, 455, 265], "600 K": [913, 715, 517, 318], "900 K": [934, 736, 538, 339]}, "c": {"300 K": [803, 605, 408, 221], "600 K": [935, 737, 539, 346], "900 K": [982, 783, 585, 388]}}, "conductivity_over_relaxation_time_1e18_per_ohm_m_s": {"300 K": [0.0033, 0.033, 0.33, 3.0], "600 K": [0.0022, 0.022, 0.22, 2.1], "900 K": [0.0018, 0.018, 0.18, 1.8]}, "conductivity_over_relaxation_time_by_axis_1e18_per_ohm_m_s": {"a": {"300 K": [0.0069, 0.069, 0.68, 6.4], "600 K": [0.0042, 0.042, 0.42, 4.0], "900 K": [0.0031, 0.031, 0.31, 3.0]}, "b": {"300 K": [0.0016, 0.016, 0.16, 1.5], "600 K": [0.0014, 0.014, 0.14, 1.4], "900 K": [0.0013, 0.013, 0.13, 1.2]}, "c": {"300 K": [0.0014, 0.014, 0.14, 1.2], "600 K": [0.001, 0.01, 0.1, 1.0], "900 K": [0.0011, 0.011, 0.11, 1.1]}}, "fermi_level_below_the_valence_band_top_eV": {"300 K": [-0.18, -0.12, -0.06, 0.0], "600 K": [-0.43, -0.31, -0.19, -0.07], "900 K": [-0.69, -0.51, -0.33, -0.15]}, "conductivity_mass_in_electron_masses": {"300 K": [8.6, 8.6, 8.6, 9.3], "600 K": [13, 13, 13, 13], "900 K": [15, 15, 16, 16]}, "seebeck_mass_in_electron_masses": {"300 K": [13, 13, 13, 13], "600 K": [10, 10, 10, 10], "900 K": [9.1, 9.1, 9.1, 9.0]}, "highest_power_factor_over_relaxation_time_1e10_W_per_m_K2_s": {"300 K": 17, "600 K": 18, "900 K": 19}, "doping_at_that_power_factor_per_cm3": {"300 K": 1e+21, "600 K": 1e+21, "900 K": 1e+21}, "seebeck_coefficient_at_that_power_factor_microvolt_per_K": {"300 K": 233, "600 K": 292, "900 K": 326}, "gap_of_these_bands_eV": 6.7}, "ground_state": {"method": "r²SCAN", "program": "dft", "energy_above_hull_meV_per_atom": 0, "magnetic_order": "none"}, "notes_on_the_results": {"notes": ["The holes are so heavy that they may hop rather than move in bands, which the calculation assumes.", "The bands have a gap of 6.70 eV, against a gap of 6.70 eV without spin–orbit coupling.", "Within 0.3 eV of their top, the valence bands have maxima at a point near k = (0, 0.22, 0) (2 valleys, shared by 2 bands), at the zone-boundary point k = (0.5, 0, 0.5) (one valley, 0.05 eV lower), at Γ (one valley, 0.09 eV lower), at a point near k = (0.25, 0.04, 0.42) (2 valleys, 0.15 eV lower) and further off at other points. Here k is in the reciprocal axes of the conventional cell. Valleys with a barrier of under 15 meV between them count as one.", "The highest power factor is sought among the dopings of 10¹⁷ to 10²¹ per cm³ that give the coefficient the carriers' own sign, and leave the Fermi level within 0.5 eV of the gap. At 300, 600 and 900 K it is still rising at one of those limits."]}, "run_times": {"this_property": ["r²SCAN+SOC single point with band energies, 3 runs (28 atoms, 72 k-points): from 12 s (bands at 27 k-points) to 26 s (bands at 86 k-points) on 16 vCPUs (AMD EPYC), summing to 57 s.", "BoltzTraP2, band interpolation and Boltzmann transport (28 atoms, 26 bands, 135 irreducible k-points): 8 s on 4 vCPUs (AMD EPYC).", "BoltzTraP2, band interpolation and search for valleys (28 atoms, 26 bands, 135 irreducible k-points): 3 s on 4 vCPUs (AMD EPYC).", "Together these used 16 vCPU-minutes."]}}